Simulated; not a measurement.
{"formula": "Ca3Fe4P4", "space_group": "I-43m", "property": "relaxed structure and formation energy", "method": {"name": "r²SCAN", "program": "dft", "known_error": "On compounds other than oxides and halides in our tests, it missed measured formation enthalpies by 0.06 eV per atom and volumes by 1.6% on average. Its competing phases and elements may have used any of our builds. Put on one zero, their energies agreed within 0.13 meV per atom in nine of ten, but about one magnetic run in fifty ended in another state."}, "notes": ["A learned potential took the relaxation's first steps, and DFT finished it. No distortion of lower symmetry was looked for, except any that an order of spins or orbitals brings, so the crystal may be unstable against one.", "The hull is built from a list of measured and predicted phases of these elements, in the same method. Most of those were relaxed by a learned potential and then loosely by DFT, which in a few left the potential's cell as it was.", "In our tests the cohesive energies of 22 transition metals missed by 0.4 eV per atom on average, and a compound carries its elements' errors in proportion.", "Our list of phases has no other structure of this formula, so none was compared.", "r²SCAN puts the magnetic metals Cr, Fe and Co too low in energy beside many of their compounds, so one that has been made can seem unstable, most of all where that element is among its competing phases. In our tests, the formation energies of CoSb, Co₂P, Zr₂Co, HfCo₂, FeGe, FeSi and Cr₃Si lay about 0.1 to 0.2 eV per atom above measured ones, but those of Pt's alloys with Cr or Fe (CrPt₃, FePt, FePt₃ and Fe₃Pt) lay about as far below.", "Its gap is called direct or indirect in the zone of the magnetic cell, which is twice as large as the crystal's primitive cell and folds its bands.", "r²SCAN's large moments can open a gap in a chalcogenide or pnictide of Fe, Co or Ni that is really a metal, as FeSe is, though a real gap may also be over twice as wide.", "r²SCAN can choose the wrong magnetic order, or give one to a crystal that really has none."], "structure": {"cell": {"a": 7.148}, "sites": [["Ca", "6b", 0, 0.5, 0.5], ["Fe", "8c", 0.1328, 0.1328, 0.1328], ["P", "8c", 0.3132, 0.3132, 0.3132]], "relaxed_in": "r²SCAN", "before_relaxation": {"source": "a calculated one from the Alexandria database", "space_group": "I-43m", "cell": {"a": 6.998}, "sites": [["Ca", "6b", 0, 0.5, 0.5], ["Fe", "8c", 0.1323, 0.1323, 0.1323], ["P", "8c", 0.3147, 0.3147, 0.3147]]}}, "values": {"formation_energy_eV_per_atom": -0.767, "energy_above_hull_meV_per_atom": 56, "cohesive_energy_eV_per_atom": 4.26, "band_gap_eV": 0.45, "gap_is_direct": false, "least_direct_gap_eV": 0.5, "density_g_per_cm3": 4.25, "volume_Å3_per_atom": 16.6, "magnetic_order": "antiferromagnetic", "kind_of_order_is_decided_in_this_method": true, "net_moment_μB_per_formula_unit": 0.0, "dimensions_of_bonding": 3, "is_polar": false, "nearest_neighbours_Å": {"Fe–P": 2.23, "Ca–P": 2.93}, "neighbours": {"Ca": "8 P (4 at 2.93 and 4 at 3.44 Å) and 4 Fe at 2.95 Å [CaP₈ triangular dodecahedron]", "Fe": "4 P (1 at 2.23 and 3 at 2.35 Å) and 3 Fe at 2.69 Å [FeP₄ tetrahedron]", "P": "4 Fe (1 at 2.23 and 3 at 2.35 Å) and 6 Ca (3 at 2.93 and 3 at 3.44 Å)"}, "shortest_distances_of_other_pairs_Å": {"Ca–Ca": 3.57}, "lowest_mixture_of_other_formulas": [{"formula": "CaFe2P2", "space_group": "I4/mmm", "share_of_atoms": 0.636, "formation_energy_eV_per_atom": -0.757, "structure_is_from": "the Materials Project"}, {"formula": "Ca4P3", "space_group": "Pbam", "share_of_atoms": 0.255, "formation_energy_eV_per_atom": -1.341, "structure_is_by_analogy": true}, {"formula": "Fe", "share_of_atoms": 0.109}], "energy_above_that_mixture_meV_per_atom": 56}, "notes_on_the_results": {"notes": ["Through its 8 P, Ca shares faces with 4 Ca and 4 Fe, edges with 8 Ca and 4 Fe, and corners with 8 Ca and 12 Fe. Through its 4 P, Fe shares faces with 3 Ca, edges with 3 Ca and 3 Fe, and corners with 9 Ca and 6 Fe (Fe–P–Fe 139°).", "The formation energy is relative to fcc Ca, ferromagnetic bcc Fe and black P (measured enthalpies usually start from red P or else from white P, which lies higher)."]}, "run_times": {"relaxation_and_ground_state": ["The learned potential PET-OMat, first guess at the structure, which DFT may not use (11 atoms): 16 s on 4 vCPUs (AMD EPYC).", "r²SCAN single point, 17 runs: from 10 s (11 atoms, 7×7×7 k-mesh, light settings) to 31 s (11 atoms, 8×8×8 k-mesh, spin-polarised) on 4 vCPUs (AMD EPYC), summing to 5.8 min.", "r²SCAN single point, 11 runs (spin-polarised, light settings): from 10 s (11 atoms, 7×7×7 k-mesh) to 25 s (22 atoms, 128 k-points) on 16 vCPUs (AMD EPYC), summing to 3.0 min.", "r²SCAN relaxation, 5 runs (spin-polarised): from 13 s (11 atoms, 6×6×6 k-mesh, 4 steps) to 19 s (11 atoms, 6×6×6 k-mesh, 6 steps) on 16 vCPUs (AMD EPYC), summing to 76 s.", "r²SCAN single point with band energies, 3 runs (22 atoms, 108 k-points, spin-polarised): from 12 s (bands at 17 k-points) to 32 s (bands at 37 k-points) on 16 vCPUs (AMD EPYC), summing to 61 s.", "Together these used 1.8 vCPU-hours."]}}